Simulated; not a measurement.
{"subject": "Diffusion of one Mo adatom on bare GaN(10-10)", "series": ["Adatoms on bare GaN(10-10), in which the adatom changes", "Mo adatoms on bare faces of compounds and semiconductors, in which the substrate changes"], "substrate": "The cell has Ga₄₈N₄₈ and one adatom, in 10.85 × 10.35 Å at 118°, and is 24.6 Å high. The slab was cut from the bulk crystal, with 4 bilayers and a bare, relaxed back. The lowest 2 are held. Its lattice constants are r²SCAN+rVV10's. The clean slab was relaxed in each semilocal method, also from one random shake, which found nothing lower by over 0.02 eV.", "method": {"r²SCAN+rVV10": "Plane-wave PAW in the DFT code, with a cutoff of 510 eV (the middle of a smooth one), 2 × 2 k-points centred on Γ, Gaussian smearing of 0.01 eV extrapolated to zero, and a dipole correction. Spin is collinear, with a free moment. Each site and saddle is converged to 0.03 eV/Å on DFT's own forces, and each saddle's DFT curvature along its path is negative or nearly zero, unless a doubt says otherwise. Forces had an SCF tolerance of 1e-6 eV an atom, which is looser than the default. Each energy had the default, and the program's search for lower electronic states.", "rev-vdW-DF2": "Converged in the same way in the same cell, with a cutoff of 510 eV. Its points began at r²SCAN+rVV10's, and it had no search of its own for other sites or paths.", "PBEsol": "Converged in the same way in the same cell, with a cutoff of 510 eV. Its points began at r²SCAN+rVV10's, and it had no search of its own for other sites or paths.", "HSE06+D3(BJ)": "Single points on r²SCAN+rVV10's structures, at 510 eV, with the search for lower electronic states. D3 has its published weights, under which its coefficients can jump along a path, so the barriers are HSE06's without it. Only each route's highest saddle was repeated.", "search": "The learned potential PET-MAD-S v1.6.0 and then PET-OMat-S v1.0.0, corrected to this case's 138 r²SCAN+rVV10 points, proposed the structures. From 18 unlike places it found 4 sites and traced 7 paths between sites. Exchange with the surface's atoms isn't covered. Every energy here is DFT's, but which sites a saddle joins, and the stability of each point in other directions, rest on that corrected potential. Further rounds let routes stop at minima beneath the surface that lie above the lowest site, but DFT converged no lower route, so the sites and routes are the earlier rounds'.", "left_out": "The energies have no zero-point or thermal part, and no spin–orbit coupling. The cell is neutral, and the surface has no defects but those named."}, "known_errors": ["Against 87 measured barriers on flat faces, mostly of metals, r²SCAN+rVV10's median error is 26% (0.08 eV), more often too high than too low, which misses our mark of 20%. Between cases that share an adatom or a substrate and differ by over 0.1 eV, it has the right order in 169 of 186 pairs, with a mean error of 47% of the mean difference. The measurements have errors too, and those of different laboratories sometimes differ severalfold. Only 9 of them aren't on metals (Ge(001), Si(001), TiO2(110), graphene), and there the median error is 31% (0.09 eV), or 26% in PBEsol.", "Against 26 measured adsorption energies of metal atoms, nearly all on metals, r²SCAN+rVV10's median error is 26% (0.53 eV; always guessing the measured median gives 15%), and it binds too strongly in 21. That misses our mark of 10%.", "A harder search from other starts, begun on another potential, was made for 19 random cases of this sort (4 slower ones, on the less symmetric faces above all, had not ended, and may do worse). It changed 1 of 18 barriers by over 0.03 eV (+0.12 eV), and 3 more had a value in only one of the searches. Rearranged structures are only met by chance, and it met one over 0.1 eV below the usual search's lowest in 4 of those cases. In one its lowest site was 0.1 eV (3%) lower.", "Thicker or wider slabs of this sort weren't tried with an adatom."], "meanings": "An adsorption energy is from the clean slab and the free atom, and is negative where the atom binds. A barrier for hopping is the highest saddle on the lowest route that was found from the adatom's lowest site to a copy of it, less that site's energy. A structure counts as rearranged, and not as a site, if an atom of the slab has left its place, or if the adatom lies over 2 Å below where it would touch the slab from above (by covalent radii).", "doubts": ["Some of these results are doubtful; see the notes after them."], "energies_eV": {"barrier for hopping, in any other direction": {"r²SCAN+rVV10": 1.604, "rev-vdW-DF2": 2.311, "PBEsol": 2.376, "HSE06": 1.414}, "adsorption energy": {"r²SCAN+rVV10": -2.613, "rev-vdW-DF2": -3.339, "PBEsol": -3.341, "HSE06+D3(BJ)": -2.581}, "adsorption energy in the rearranged structure": {"r²SCAN+rVV10": -3.5}}, "not_found": ["r²SCAN+rVV10 has no barrier for hopping in the easiest direction, as it didn't converge on a saddle at the top of the path."], "agreement_between_methods": ["The adsorption energy spans 0.760 eV among these 4 methods, or 26% of their mean size.", "They agree on the sign of each energy that more than one of them gives."], "rates_per_second": {"about": "At 25, 100, 250 and 400 °C, for crossing one copy of that saddle from the site that its barrier counts from, by transition-state theory with no tunnelling or recrossing. Every method takes r²SCAN+rVV10's prefactors, which treat the adatom alone, on a held slab, as a quantum harmonic oscillator. The prefactors haven't been checked against measurements, and an error of 0.1 eV in a barrier changes a rate 49-fold at 25 °C and 5.6-fold at 400 °C.", "hopping, in any other direction": {"prefactor": "3.8e13, 3.7e13, 3.6e13, 3.6e13 (from vibrations of 4.5, 5.5 and 6.2 THz at the site, and 1.6 and 2.8 THz across the saddle)", "r²SCAN+rVV10": "3.0e-14, 8.1e-9, 1.3e-2, 3.5e1", "rev-vdW-DF2": "3.3e-26, 2.3e-18, 2.0e-9, 1.8e-4", "PBEsol": "2.6e-27, 3.0e-19, 4.7e-10, 5.8e-5", "HSE06": "4.8e-11, 3.0e-6, 8.7e-1, 9.3e2", "fastest_over_slowest": "1.8e16, 9.8e12, 1.9e9, 1.6e7"}}, "routes_in_r²SCAN+rVV10": {"barrier for hopping, in any other direction": "The route runs across [1-210]. On the corrected potential the route has 2 moves, of 3.2 and 2.1 Å, and advances by (2.5, -4.5) Å."}, "sites_and_saddles_in_r²SCAN+rVV10": {"lowest site": {"nearest_neighbours_A": "2 N at 2.05, 2 Ga at 2.57, 1 Ga at 2.67", "height_over_the_clean_slab's_outermost_atom_A": 1.39, "most_displaced_atom_of_the_slab": "Ga, by 0.42 Å", "adatom's_Bader_charge_e": 0.85, "adatom's_Hirshfeld_moment_muB": 2.38, "cell's_moment_muB": 2.0, "highest_filled_and_lowest_empty_level_at_the_sampled_k_points_from_the_vacuum_eV": {"r²SCAN+rVV10": [-4.37, -3.6], "HSE06+D3(BJ)": [-4.45, -3.12]}, "atoms_around_the_adatom_A": "Mo 0.00 0.00 0.00; N -1.49 -0.33 -1.36; N 1.09 1.07 -1.36; Ga 2.11 -0.70 -1.30; Ga -0.56 -2.15 -1.30; Ga -0.52 0.96 -2.44; N 1.07 -1.96 -2.36; N -1.43 2.64 -2.33; Ga -3.24 -0.63 -2.15; Ga 2.29 2.37 -2.15"}, "saddle of the hop in another direction": {"energy_over_the_lowest_site_eV": 1.604, "nearest_neighbours_A": "2 Ga at 2.87", "height_over_the_clean_slab's_outermost_atom_A": 2.21, "most_displaced_atom_of_the_slab": "Ga, by 0.09 Å", "adatom's_Bader_charge_e": 0.28, "adatom's_Hirshfeld_moment_muB": 5.17, "cell's_moment_muB": 6.0, "highest_filled_and_lowest_empty_level_at_the_sampled_k_points_from_the_vacuum_eV": {"r²SCAN+rVV10": [-4.65, -3.46], "HSE06+D3(BJ)": [-4.69, -3.12]}, "adatom's_rough_share_of_the_motion_along_the_path": 0.97, "atoms_around_the_adatom_A": "Mo 0.00 0.00 0.00; Ga 1.25 1.01 -2.38; Ga -1.53 -0.50 -2.38; N 0.24 -0.44 -3.13; N 0.39 2.61 -2.21; N -2.40 1.10 -2.21; Ga 1.16 -2.14 -3.02; Ga -1.30 2.39 -3.02; N 0.07 -3.44 -2.20; N 2.85 -1.93 -2.20"}, "other site 1": {"energy_over_the_lowest_site_eV": 0.167, "nearest_neighbours_A": "1 N at 2.04, 1 Ga at 2.67", "height_over_the_clean_slab's_outermost_atom_A": 1.76, "most_displaced_atom_of_the_slab": "Ga, by 0.46 Å", "adatom's_Bader_charge_e": 0.55, "adatom's_Hirshfeld_moment_muB": 3.84, "cell's_moment_muB": 4.0, "highest_filled_and_lowest_empty_level_at_the_sampled_k_points_from_the_vacuum_eV": {"r²SCAN+rVV10": [-4.42, -3.22]}, "atoms_around_the_adatom_A": "Mo 0.00 0.00 0.00; N 0.52 -0.96 -1.72; Ga -1.02 1.89 -1.57; Ga -1.23 -1.16 -2.63; Ga 1.66 0.40 -2.63; N -2.10 0.55 -2.67; N 0.69 2.06 -2.67; Ga 1.41 -2.59 -2.00; N -2.25 -2.48 -1.75; N 3.31 0.54 -1.75"}, "other site 2": {"energy_over_the_lowest_site_eV": 0.228, "nearest_neighbours_A": "1 N at 2.00, 1 Ga at 2.54", "height_over_the_clean_slab's_outermost_atom_A": 1.96, "most_displaced_atom_of_the_slab": "Ga, by 0.44 Å", "adatom's_Bader_charge_e": 0.53, "adatom's_Hirshfeld_moment_muB": 3.93, "cell's_moment_muB": 4.0, "highest_filled_and_lowest_empty_level_at_the_sampled_k_points_from_the_vacuum_eV": {"r²SCAN+rVV10": [-4.31, -3.22]}, "atoms_around_the_adatom_A": "Mo 0.00 0.00 0.00; N -0.16 0.29 -1.97; Ga 0.83 -1.53 -1.84; Ga 0.99 1.56 -2.81; Ga -1.85 0.02 -2.81; N 2.65 1.74 -1.95; N -2.91 -1.28 -1.95; N 2.49 -1.30 -2.85; N -0.27 -2.80 -2.85; Ga 3.50 0.16 -2.21; Ga -2.04 -2.85 -2.21"}, "rearranged structure": {"energy_over_the_lowest_site_eV": -0.887, "nearest_neighbours_A": "1 N at 1.98, 2 N at 2.00", "height_over_the_clean_slab's_outermost_atom_A": 0.12, "most_displaced_atom_of_the_slab": "Ga, by 3.49 Å, with its neighbours 1 N at 2.03, 1 Ga at 2.76, 2 Ga at 3.12, 2 N at 3.42, 1 Mo at 3.47 Å", "adatom's_Bader_charge_e": 1.47, "adatom's_Hirshfeld_moment_muB": 2.38, "cell's_moment_muB": 2.0, "highest_filled_and_lowest_empty_level_at_the_sampled_k_points_from_the_vacuum_eV": {"r²SCAN+rVV10": [-4.67, -3.87]}, "atoms_around_the_adatom_A": "Mo 0.00 0.00 0.00; N -0.95 1.74 -0.08; N -1.12 -1.33 -0.99; N 1.72 0.21 -0.99; N 1.52 -2.80 -0.11; Ga 2.65 -1.54 -0.91; Ga -0.15 -3.06 -0.91; Ga 2.73 1.70 -0.36; Ga -2.91 -1.37 -0.36; Ga -2.67 1.53 -1.00; Ga 0.17 3.08 -1.00; Ga 1.37 0.79 -2.88; Ga -1.41 -0.72 -2.88; Ga -1.46 2.69 1.64; N 1.83 3.25 -0.11; N -3.72 0.24 -0.11; N 0.29 -0.53 -3.76; N -2.33 0.99 -2.86; N 0.44 2.49 -2.86"}}, "clean_surface": {"band_edges_on_a_Γ_centred_2x2_mesh_from_the_vacuum_eV": {"r²SCAN+rVV10": [-5.87, -3.9], "HSE06+D3(BJ)": [-6.27, -3.46]}, "the_same_at_the_k_points_of_the_adatom's_runs,_which_can_miss_the_edges": {"r²SCAN+rVV10": [-5.87, -3.91], "HSE06+D3(BJ)": [-6.27, -3.46]}}, "free_atom": {"moment_muB": {"r²SCAN+rVV10": 6.0, "rev-vdW-DF2": 6.0, "PBEsol": 6.0, "HSE06+D3(BJ)": 6.0}}, "notes_on_the_results": {"doubts": ["r²SCAN+rVV10 converged on a lower minimum than the one given, which the search's last paths don't include, so it may have missed a lower site.", "The search met a structure in which the atom has gone beneath the surface, or displaced or reacted with its atoms, and which is 0.89 eV lower in r²SCAN+rVV10. So any barriers are those of a metastable adatom, and the barrier to that structure, which wasn't calculated, may be lower.", "In r²SCAN+rVV10, rev-vdW-DF2, PBEsol and HSE06+D3(BJ) the spin differs between a site and its saddle. The barrier assumes that it changes freely, and a crossing of the two states elsewhere on the path could lie higher."]}, "run_times": ["r²SCAN+rVV10 relaxation of a clean slab (96 atoms): 100 s on 16 vCPUs (AMD EPYC).", "search for sites and paths on the learned potential PET-MAD-S v1.6.0 (97 atoms): 270 s on 8 vCPUs (Intel Xeon).", "r²SCAN+rVV10 single points that steer the search in the DFT code, 12 runs (97 atoms): 209 to 481 s each on 16 vCPUs (AMD EPYC, Intel Xeon).", "search for sites and paths on the learned potential PET-OMat-S v1.0.0, corrected to the DFT points so far, 12 runs (97 atoms): 320 to 1,094 s each on 8 vCPUs (AMD EPYC).", "r²SCAN+rVV10 points that settle a minimum, and its search for lower states, in the DFT code, 7 runs (97 atoms): 370 to 1,161 s each on 16 vCPUs (AMD EPYC, Intel Xeon).", "r²SCAN+rVV10 points that settle a saddle, and its search for lower states, in the DFT code, 10 runs (97 atoms): 606 to 4,024 s each on 16 vCPUs (AMD EPYC, Intel Xeon).", "r²SCAN+rVV10 single point of a clean slab, with the search for lower states, in the DFT code (96 atoms): 75 s on 16 vCPUs (AMD EPYC).", "r²SCAN+rVV10 states of a free atom in the DFT code (1 atoms): 32 s on 8 vCPUs (AMD EPYC).", "r²SCAN+rVV10 single point of a clean slab, for its band edges, in the DFT code (96 atoms): 11 s on one H200.", "r²SCAN+rVV10 single points for the adatom's vibrations in the DFT code, 2 runs (97 atoms): 391 to 405 s each on 16 vCPUs (AMD EPYC).", "rev-vdW-DF2 relaxation of a clean slab, 2 runs (96 atoms): 28 to 140 s each on 16 vCPUs (AMD EPYC).", "rev-vdW-DF2 single point of a clean slab, with the search for lower states, in the DFT code (96 atoms): 91 s on 16 vCPUs (AMD EPYC).", "rev-vdW-DF2 states of a free atom in the DFT code (1 atoms): 24 s on 8 vCPUs (AMD EPYC).", "rev-vdW-DF2 points that settle a saddle, and its search for lower states, in the DFT code (97 atoms): 293 s on 16 vCPUs (AMD EPYC).", "rev-vdW-DF2 points that settle a minimum, and its search for lower states, in the DFT code (97 atoms): 467 s on 16 vCPUs (AMD EPYC).", "PBEsol relaxation of a clean slab, 2 runs (96 atoms): 22 to 100 s each on 16 vCPUs (AMD EPYC).", "PBEsol single point of a clean slab, with the search for lower states, in the DFT code (96 atoms): 62 s on 16 vCPUs (AMD EPYC).", "PBEsol states of a free atom in the DFT code (1 atoms): 13 s on 8 vCPUs (AMD EPYC).", "PBEsol points that settle a saddle, and its search for lower states, in the DFT code (97 atoms): 318 s on 16 vCPUs (AMD EPYC).", "PBEsol points that settle a minimum, and its search for lower states, in the DFT code (97 atoms): 531 s on 16 vCPUs (AMD EPYC).", "HSE06+D3(BJ) single point of a clean slab, with the search for lower states, in the DFT code (96 atoms): 38 s on one H200.", "HSE06+D3(BJ) states of a free atom in the DFT code (1 atoms): 25 s on 8 vCPUs (AMD EPYC).", "HSE06+D3(BJ) single point of a clean slab, for its band edges, in the DFT code (96 atoms): 11 s on one H200.", "HSE06+D3(BJ) single points, with the search for lower states, in the DFT code (97 atoms): 96 s on one H200."]}